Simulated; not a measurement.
{"formula": "Rb3CaCe2S6", "space_group": "C2/m", "property": "relaxed structure and formation energy", "method": {"name": "r²SCAN+rVV10", "program": "dft", "known_error": "On compounds with a large volume per atom in our tests, it missed measured formation enthalpies by 0.06 eV per atom and volumes by 1.7% on average. Its competing phases and elements may have used any of our builds. Put on one zero, their energies agreed within 0.13 meV per atom in nine of ten, but about one magnetic run in fifty ended in another state."}, "notes": ["A learned potential took the relaxation's first steps, and DFT finished it. No distortion of lower symmetry was looked for, except any that an order of spins or orbitals brings, so the crystal may be unstable against one.", "The hull is built from a list of measured and predicted phases of these elements, in the same method. Most of those were relaxed by a learned potential and then loosely by DFT, which in a few left the potential's cell as it was.", "The states at the Fermi level are averaged over about 0.1 eV.", "A label such as Rb1 counts that element's sites, in the structure's order.", "The formation energy is relative to bcc Rb, fcc Ca, fcc Ce and orthorhombic S₈.", "Our list of phases has no other structure of this formula, so none was compared.", "r²SCAN leaves the 4f electron of trivalent Ce at the Fermi level, which can make an insulator a metal. A partly filled 4f shell has several states in r²SCAN, and a calculation can end in one that is up to 0.1 eV per atom above the lowest.", "r²SCAN+rVV10 can give a metal moments that are too large, or that the real one lacks, and can choose the wrong order.", "The moment on Ce is the spin alone, without the orbital moment, which opposes the spin and is usually larger."], "caution": "Some of these results are doubtful; see the notes after them.", "structure": {"cell": {"a": 7.215, "b": 12.488, "c": 7.947, "beta": 107.58}, "sites": [["Rb", "2a", 0, 0, 0], ["Rb", "4g", 0, 0.337, 0], ["Ca", "2d", 0, 0.5, 0.5], ["Ce", "4h", 0, 0.1671, 0.5], ["S", "4i", 0.2236, 0, 0.6948], ["S", "8j", 0.2362, 0.3289, 0.6963]], "relaxed_in": "r²SCAN+rVV10", "before_relaxation": {"source": "a calculated one from the Alexandria database", "space_group": "C2/m", "cell": {"a": 7.281, "b": 12.61, "c": 8.021, "beta": 107.6}, "sites": [["Rb", "2a", 0, 0, 0], ["Rb", "4g", 0, 0.3365, 0], ["Ca", "2d", 0, 0.5, 0.5], ["Ce", "4h", 0, 0.1669, 0.5], ["S", "4i", 0.2215, 0, 0.6928], ["S", "8j", 0.2362, 0.3285, 0.6939]]}}, "values": {"formation_energy_eV_per_atom": -2.051, "energy_above_hull_meV_per_atom": 0, "cohesive_energy_eV_per_atom": 4.71, "band_gap_eV": 0.0, "states_at_fermi_level_per_eV_per_atom": 0.9, "unenhanced_sommerfeld_coefficient_mJ_per_K2_per_mol_of_atoms": 2.11, "density_g_per_cm3": 3.74, "volume_Å3_per_atom": 28.44, "magnetic_order": "antiferromagnetic", "kind_of_order_is_decided_in_this_method": false, "net_moment_μB_per_formula_unit": 0.0, "dimensions_of_bonding": 3, "is_polar": false, "nearest_neighbours_Å": {"Ce–S": 2.8, "Ca–S": 2.87, "Rb–S": 3.29}, "neighbours": {"Rb1": "6 S (2 at 3.29 and 4 at 3.35 Å) [RbS₆ octahedron, angles 77 to 103°]", "Rb2": "6 S (2 at 3.31, 2 at 3.33 and 2 at 3.35 Å) [RbS₆ octahedron, angles 76 to 105°]", "Ca": "6 S (2 at 2.87 and 4 at 2.88 Å) [CaS₆ octahedron, angles 84 to 96°]", "Ce": "6 S at 2.80 Å [CeS₆ octahedron, angles 84 to 95°]", "S1": "2 Ce at 2.80 Å, 1 Ca at 2.87 Å and 3 Rb (1 at 3.29 and 2 at 3.33 Å)", "S2": "2 Ce at 2.80 Å, 1 Ca at 2.88 Å and 3 Rb (1 at 3.31 and 2 at 3.35 Å)"}, "lowest_mixture_of_other_formulas": [{"formula": "Rb4CaCe3S8", "space_group": "R-3m", "share_of_atoms": 0.667, "formation_energy_eV_per_atom": -2.073, "structure_is_from": "Alexandria"}, {"formula": "Rb2CeS3", "space_group": "C2/m", "share_of_atoms": 0.25, "formation_energy_eV_per_atom": -1.811, "structure_is_from": "Alexandria"}, {"formula": "CaS", "space_group": "Fm-3m", "share_of_atoms": 0.083, "formation_energy_eV_per_atom": -2.485, "structure_is_from": "the Materials Project"}], "energy_above_that_mixture_meV_per_atom": -10}, "notes_on_the_results": {"notes": ["Through its 6 S, Ca shares edges with 6 Ce. Through its 6 S, Ce shares edges with 3 Ca and 3 Ce. That count leaves out Rb.", "The relaxed crystal is itself among the listed phases, one from Alexandria.", "The magnetic order is undecided, since the lowest states are too close to rank with confidence.", "The magnetic order is in doubt, since the runs that ranked the orders may have filled the orbitals differently.", "Any gap is under 0.05 eV. Its Fermi level lies less than 0.1 eV above a gap of about 1.3 eV, with 2 electrons between them for every 24 atoms, and less than 0.1 eV below a gap of about 0.6 eV, with 2 holes between them for every 24 atoms."]}, "run_times": {"relaxation_and_ground_state": ["The learned potential PET-MAD, first guess at the structure, which DFT may not use (12 atoms): 15 s on 4 vCPUs (AMD EPYC).", "r²SCAN+rVV10 single point (12 atoms, 30 k-points, spin-polarised): 25 s on 4 vCPUs (Intel Xeon).", "r²SCAN+rVV10 single point, 17 runs: from 5 s (12 atoms, 100 k-points, light settings) to 2.9 min (24 atoms, 144 k-points, spin-polarised) on 16 vCPUs, summing to 9.7 min.", "r²SCAN+rVV10 relaxation (12 atoms, 5×5×5 k-mesh, spin-polarised, 5 steps): 20 s on 16 vCPUs (AMD EPYC).", "r²SCAN+rVV10 single point, 2 runs (24 atoms, spin-polarised, light settings): 33 s (48 k-points) and 95 s (60 k-points) on 16 vCPUs.", "r²SCAN+rVV10 single point (24 atoms, 147 k-points, spin-polarised): 14 min on 32 vCPUs (Intel Xeon).", "r²SCAN+rVV10 single point with band energies (24 atoms, 144 k-points, bands at 200 k-points, spin-polarised): 3.4 min on 16 vCPUs (Intel Xeon).", "Together these used 12 vCPU-hours."]}}